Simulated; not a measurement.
{"formula": "Lu", "space_group": "P6_3/mmc", "property": "relaxed structure and ground state", "method": {"name": "vdW-DF2", "program": "VASP 6.6.1", "in_general": "The crystal is relaxed with density functional theory in VASP, a plane-wave PAW code, using vdW-DF2, a nonlocal van der Waals functional, with spin. DFT starts from a learned potential's guess (PET-MAD or PET-OMat) where that lies near the starting structure, and from the starting structure too where the guess goes far. A few collinear magnetic orders are tried wherever a moment survives, and the relaxation keeps the starting symmetry unless such an order lowers it. All this is at 0 K, for perfectly ordered crystals, without zero-point energy, spin–orbit coupling or a Hubbard U. VASP gives the energies, forces and stresses, and our own optimiser moves the atoms and the cell, with the stress corrected for the finite cutoff."}, "values": {"volume_Å3_per_atom": 30.08, "density_g_per_cm3": 9.66, "formation_energy_eV_per_atom": 0.0, "band_gap_eV": 0.0, "magnetic_order": "none"}, "structure": {"cell": {"a": 3.547, "c": 5.521}, "sites": [["Lu", "2c", "1/3", "2/3", 0.25]], "relaxed_in": "vdW-DF2", "starting_structure": "a measured one from the Crystallography Open Database", "before_relaxation": {"space_group": "P6_3/mmc", "cell": {"a": 3.51, "c": 5.567}, "sites": [["Lu", "2c", "1/3", "2/3", 0.25]]}}, "measured": ["Measured at an unlisted temperature: a = 3.510 Å and c = 5.567 Å (Harris and Raynor, Journal of the Less-Common Metals 17, 336, 1969; COD 1538083). The relaxed volume is 1.3% larger."], "notes_on_the_results": {"notes": ["Relaxed Lu: space group P6_3/mmc, 2 atoms in the primitive cell, 30.08 Å³ per atom, 9.66 g/cm³", "Neighbours: Lu has 12 Lu (6 at 3.44 and 6 at 3.55 Å) [anticuboctahedron].", "Formation energy: 0.000 eV per atom, from hcp Lu (space group P6_3/mmc).", "Magnetism: no moments. No lower state came from starting with parallel or opposed spins.", "Band gap (vdW-DF2): none, so it is a metal. The density of states at the Fermi level, averaged over about 0.1 eV, is 1.78 per eV per atom."]}, "run_times": {"this_calculation": ["VASP, vdW-DF2 single point, 7 runs (light settings): from 19 s (2 atoms, 100 k-points, spin-polarised) to 2.5 min (4 atoms, 378 k-points, spin-polarised) on 16 vCPUs, summing to 6.3 min.", "The learned potential PET-OMat, finite-difference Hessian to precondition DFT's relaxation, 2 runs (2 atoms): 9 to 11 s each on 4 vCPUs (Intel Xeon).", "VASP, vdW-DF2 relaxation, 2 runs (2 atoms): 1.8 min (1,008 k-points, 4 steps) and 2.2 min (2,250 k-points, 3 steps) on 16 vCPUs (AMD EPYC).", "VASP, vdW-DF2 single point with band energies (2 atoms, 847 k-points, bands at 174 k-points): 44 s on 16 vCPUs (Intel Xeon).", "Together these used 3.0 vCPU-hours."]}}